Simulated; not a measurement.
{"material": "KNbO₃/Ba₀.₅Sr₀.₅Hf₀.₇₅Ti₀.₂₅O₃ on Ba₀.₅Sr₀.₅Hf₀.₇₅Ti₀.₂₅O₃(001)", "family": "junctions of perovskite oxides", "design": {"substrate": "Ba0.5Sr0.5Hf0.75Ti0.25O3", "face": "001", "first": "KNbO3", "second": "Ba0.5Sr0.5Hf0.75Ti0.25O3"}, "junction": "KNbO₃/Ba₀.₅Sr₀.₅Hf₀.₇₅Ti₀.₂₅O₃ on Ba₀.₅Sr₀.₅Hf₀.₇₅Ti₀.₂₅O₃(001)", "structure": "perovskite", "substrate": "Ba₀.₅Sr₀.₅Hf₀.₇₅Ti₀.₂₅O₃", "face": "(001)", "method": {"program": "dft", "version": "0.2.0 for most permittivities and relaxations of superlattices", "settings": "PAW at 520 eV. Each layer is relaxed in r²SCAN as a strained bulk crystal. Its band edges are those of a dielectric-dependent hybrid, which is PBE0 with its share of exact exchange set once to the inverse of the layer's electronic permittivity in r²SCAN. r²SCAN adds the shifts from a finer k-mesh and from spin–orbit coupling. The potentials at the atoms of an r²SCAN superlattice line up the two layers, whose middles are held while the interfaces relax, and the barriers are the mean of its two interfaces'."}, "check_against_measurements": {"summary": "The barrier for holes was compared with five measured junctions (Schafranek et al., 2011; Treske et al., 2015; Baniecki et al., 2017; Kim et al., 2019; Hoffmann et al., 2026), which are too few for a verdict. Two of the five are photoemission values that their authors think 0.3 and 0.4 eV too small, and two more junctions were left out since laboratories disagree. Its mean error was 0.58 eV in a value, more than the measured values' mean size of 0.34 eV, and 0.43 eV in a change between two junctions, which beats predicting no change (0.73 eV) only through one of the five. Two barriers calculated as 1.1 eV were measured as 0.16 and 0.30 eV, and one calculated as −0.54 eV as 0.15 eV. HSE06, which hadn't been chosen beforehand, did better on the same five, with 0.37 eV in a value and 0.16 eV in a change. The barrier for electrons did worse than predicting no change, with a mean error of 1.2 eV on six junctions, whose values were derived from valence offsets and gaps, or from tunnelling fits that their authors call underestimates (Kim et al., 2017 and 2019; Cho et al., 2021). Alloys and the gaps are unchecked.", "properties": {"barrier for holes": {"bar": "missed, with too few cases, an error in a change of 0.43 eV, against a bar of 0.35 and 0.73 for predicting no change, and an error in a value of 0.58 eV, against a bar of 0.17", "least_change_taken_as_resolved": "0.75 eV"}}, "failed": {"barrier for electrons": "an error in a change of 0.83 eV, against a bar of 0.13 and 0.27 for predicting no change"}}, "warnings": "An alloy is one small ordered cell, the interfaces are undoped, and the atoms don't vibrate. Whether a layer could be grown, or would relax its strain, separate or take another structure, is untested. Each bulk layer keeps a centre of inversion, so a ferroelectric is calculated unpolarised. The superlattice's free planes can polarise. In five junctions with a titanate, barring their moves in the plane changed the r²SCAN line-up by up to 0.05 eV. Relaxed in the DFT code's r²SCAN, eleven alloys' lattice constants lay from 0.1% below to 0.8% above the interpolated ones, so an alloy's strains can be out by that much. Two B cations in equal amounts are in rock-salt order, whose gap may be far from a random alloy's. The layers share an AO plane at one interface and a BO₂ plane at the other, and the barriers are the mean of the two. Those planes leave no charge even where the cations' valences differ, so any electron gas is left out.", "definitions": "The barrier for electrons is the second layer's conduction edge less the first's, and that for holes is the first's valence edge less the second's. Of the four methods, the last is the result, and the only one that the check against measurements speaks of. The substrate only sets the lattice in the plane. Strain is positive under tension, against a lattice that in an alloy is interpolated linearly between calculated ones.", "barriers_from_the_first_layer_into_the_second_eV": {"r²SCAN": {"electrons": 0.988, "holes": 0.219}, "HSE06": {"electrons": 1.218, "holes": 0.242}, "dielectric-dependent hybrid": {"electrons": 1.317, "holes": 0.531}, "that hybrid with spin–orbit coupling": {"electrons": 1.347, "holes": 0.532}}, "calculated_alignment": "straddling (type I)", "layers": [{"material": "KNbO₃", "is_an_ordered_model_of_an_alloy": false, "strains_along_the_cell_vectors_in_the_plane_percent": [2.25, 2.25], "principal_strains_in_the_plane_percent": [2.25, 2.25], "strain_along_the_growth_percent": -0.8, "mean_bonds_A": {"Nb–O": 2.023}, "mean_B_O_B_angles_degrees": {"in the plane": 180.0, "across the plane": 180.0}, "electronic_permittivity_r2scan": 5.87, "share_of_exact_exchange": 0.17, "orbitals_of_the_edges_r2scan": {"valence": {"O 2p": 1.0}, "conduction": {"Nb 4d": 1.0}}, "gap_eV": {"r²SCAN": 1.806, "HSE06": 2.671, "dielectric-dependent hybrid": 2.752, "that hybrid with spin–orbit coupling": 2.717}, "structure_before_relaxing_A": {"symbols": ["O", "O", "O", "O", "O", "O", "O", "O", "O", "O", "O", "O", "Nb", "Nb", "Nb", "Nb", "K", "K", "K", "K"], "cell": [[5.779, 0.0, 0.0], [0.0, 5.779, 0.0], [0.0, 0.0, 7.886152]], "positions": [[1.300275, 1.589225, -0.197182], [4.189775, 1.300275, 0.197182], [1.589225, 4.478725, -0.197182], [4.478725, 4.189775, 0.197182], [0.288909, 0.0, 1.971538], [2.600591, 2.8895, 1.971538], [1.300275, 1.589225, 4.140258], [4.189775, 1.300275, 3.745894], [1.589225, 4.478725, 4.140258], [4.478725, 4.189775, 3.745894], [-0.288909, 0.0, 5.914614], [3.178409, 2.8895, 5.914614], [0.0, 0.0, 0.0], [2.8895, 2.8895, 0.0], [0.0, 0.0, 3.943076], [2.8895, 2.8895, 3.943076], [2.8895, 0.0, 1.971538], [0.0, 2.8895, 1.971538], [2.8895, 0.0, 5.914614], [0.0, 2.8895, 5.914614]]}, "structure_after_relaxing_A": {"symbols": ["O", "O", "O", "O", "O", "O", "O", "O", "O", "O", "O", "O", "Nb", "Nb", "Nb", "Nb", "K", "K", "K", "K"], "cell": [[5.779, 0.0, 0.0], [0.0, 5.779, 0.0], [0.0, 0.0, 7.92797]], "positions": [[1.444754, 1.444745, 7.927934], [4.334254, 1.444755, 3.6e-05], [1.444746, 4.334245, 7.927934], [4.334246, 4.334255, 3.6e-05], [5.1e-05, -1.4e-05, 1.981993], [2.889449, 2.889486, 1.981993], [1.444754, 1.444745, 3.964021], [4.334254, 1.444755, 3.963949], [1.444746, 4.334245, 3.964021], [4.334246, 4.334255, 3.963949], [5.778949, 1.4e-05, 5.945978], [2.889551, 2.889514, 5.945978], [-0.0, 0.0, 0.0], [2.8895, 2.8895, 0.0], [-0.0, 0.0, 3.963985], [2.8895, 2.8895, 3.963985], [2.889505, -9e-06, 1.981993], [-5e-06, 2.889491, 1.981993], [2.889495, 9e-06, 5.945978], [5e-06, 2.889509, 5.945978]]}}, {"material": "Ba₀.₅Sr₀.₅Hf₀.₇₅Ti₀.₂₅O₃", "is_an_ordered_model_of_an_alloy": true, "strains_along_the_cell_vectors_in_the_plane_percent": [0.0, 0.0], "principal_strains_in_the_plane_percent": [0.0, 0.0], "strain_along_the_growth_percent": 0.41, "mean_bonds_A": {"Hf–O": 2.078, "Ti–O": 1.992}, "mean_B_O_B_angles_degrees": {"in the plane": 168.5, "across the plane": 171.4}, "electronic_permittivity_r2scan": 4.55, "share_of_exact_exchange": 0.22, "orbitals_of_the_edges_r2scan": {"valence": {"O 2p": 0.997}, "conduction": {"O 2p": 0.02, "Hf 5d": 0.221, "Ti 3d": 0.755}}, "gap_eV": {"r²SCAN": 3.014, "HSE06": 4.131, "dielectric-dependent hybrid": 4.6, "that hybrid with spin–orbit coupling": 4.596}, "structure_before_relaxing_A": {"symbols": ["O", "O", "O", "O", "O", "O", "O", "O", "O", "O", "O", "O", "Hf", "Hf", "Hf", "Ti", "Ba", "Sr", "Ba", "Sr"], "cell": [[5.779, 0.0, 0.0], [0.0, 5.779, 0.0], [0.0, 0.0, 8.173]], "positions": [[1.300275, 1.589225, -0.204319], [4.189775, 1.300275, 0.204319], [1.589225, 4.478725, -0.204319], [4.478725, 4.189775, 0.204319], [0.288959, 0.0, 2.04325], [2.600541, 2.8895, 2.04325], [1.300275, 1.589225, 4.290819], [4.189775, 1.300275, 3.882181], [1.589225, 4.478725, 4.290819], [4.478725, 4.189775, 3.882181], [-0.288959, 0.0, 6.12975], [3.178459, 2.8895, 6.12975], [0.0, 0.0, 0.0], [2.8895, 2.8895, 0.0], [0.0, 0.0, 4.0865], [2.8895, 2.8895, 4.0865], [2.8895, 0.0, 2.04325], [0.0, 2.8895, 2.04325], [2.8895, 0.0, 6.12975], [0.0, 2.8895, 6.12975]]}, "structure_after_relaxing_A": {"symbols": ["O", "O", "O", "O", "O", "O", "O", "O", "O", "O", "O", "O", "Hf", "Hf", "Hf", "Ti", "Ba", "Sr", "Ba", "Sr"], "cell": [[5.779, 0.0, 0.0], [0.0, 5.779, 0.0], [0.008372, -0.00756, 8.206713]], "positions": [[1.229965, 1.663876, 8.052448], [4.138699, 1.252814, -0.024159], [1.648672, 4.518626, 8.230872], [4.557406, 4.107564, 0.154265], [0.072716, 0.152603, 2.061083], [2.791012, 2.794884, 2.117905], [1.489095, 1.474663, 4.231611], [4.349553, 1.52604, 4.125533], [1.437819, 4.2454, 4.08118], [4.298277, 4.296778, 3.975102], [5.714656, -0.160163, 6.14563], [2.99636, 2.976556, 6.088808], [0.0, 0.0, -0.0], [2.8895, 2.8895, -0.0], [0.004186, -0.00378, 4.103356], [2.893686, 2.88572, 4.103356], [2.90546, -0.01275, 2.102595], [0.028923, 2.861145, 2.119567], [2.881912, 0.00519, 6.104118], [-0.020551, 2.910295, 6.087145]]}}], "superlattice": {"thicknesses_A": {"Ba₀.₅Sr₀.₅Hf₀.₇₅Ti₀.₂₅O₃": 22.6, "KNbO₃": 25.8}, "atoms_held": [1, 3, 6, 8, 11, 14, 17, 20, 23, 26, 29, 31, 34, 36, 39, 42, 45, 48, 51, 53, 56, 59, 63, 66, 70, 73, 76, 79, 82, 85, 89, 92, 95, 98, 102, 105, 108, 111, 115, 118], "structure_before_relaxing_A": {"symbols": ["O", "O", "O", "O", "O", "O", "O", "O", "O", "O", "O", "O", "O", "O", "O", "O", "O", "O", "O", "O", "O", "O", "O", "O", "O", "O", "O", "O", "O", "O", "O", "O", "O", "Hf", "Hf", "Hf", "Hf", "Hf", "Hf", "Hf", "Hf", "Ti", "Ti", "Ti", "Ba", "Ba", "Ba", "Sr", "Sr", "Sr", "Ba", "Ba", "Sr", "Sr", "Sr", "O", "O", "O", "O", "O", "O", "O", "O", "O", "O", "O", "O", "O", "O", "O", "O", "O", "O", "O", "O", "O", "O", "O", "O", "O", "O", "O", "O", "O", "O", "O", "O", "O", "O", "O", "O", "O", "O", "O", "Nb", "Nb", "Nb", "Nb", "Nb", "Nb", "Nb", "Nb", "Nb", "Nb", "Nb", "Nb", "Nb", "K", "K", "K", "K", "K", "K", "K", "K", "K", "K", "K", "K", "K"], "cell": [[5.779, 0.0, 0.0], [0.0, 5.779, 0.0], [0.023023, -0.02079, 48.334363]], "positions": [[1.244616, 1.650646, 48.180098], [1.229965, 1.663876, 8.052448], [1.238337, 1.656316, 16.259161], [4.147071, 1.245254, 8.182554], [4.155443, 1.237694, 16.389267], [1.6403, 4.526186, 0.024159], [1.648672, 4.518626, 8.230872], [1.657044, 4.511066, 16.437585], [4.565778, 4.100004, 8.360978], [4.57415, 4.092444, 16.567691], [0.072716, 0.152603, 2.061083], [0.081088, 0.145043, 10.267796], [0.08946, 0.137483, 18.474509], [2.791012, 2.794884, 2.117905], [2.799384, 2.787324, 10.324618], [2.807756, 2.779764, 18.531331], [1.489095, 1.474663, 4.231611], [1.497467, 1.467103, 12.438324], [1.505839, 1.459543, 20.645037], [4.349553, 1.52604, 4.125533], [4.357925, 1.51848, 12.332246], [4.366297, 1.51092, 20.538959], [1.437819, 4.2454, 4.08118], [1.446191, 4.23784, 12.287893], [1.454563, 4.23028, 20.494606], [4.298277, 4.296778, 3.975102], [4.306649, 4.289218, 12.181815], [4.315021, 4.281658, 20.388528], [5.714656, 5.618837, 6.14563], [5.723028, 5.611277, 14.352343], [2.99636, 2.976556, 6.088808], [3.004732, 2.968996, 14.295521], [3.013104, 2.961436, 22.502234], [0.0, -0.0, 0.0], [0.008372, 5.77144, 8.206713], [0.016744, 5.76388, 16.413426], [2.897872, 2.88194, 8.206713], [2.906244, 2.87438, 16.413426], [0.004186, 5.77522, 4.103356], [0.012558, 5.76766, 12.310069], [0.02093, 5.7601, 20.516782], [2.893686, 2.88572, 4.103356], [2.902058, 2.87816, 12.310069], [2.91043, 2.8706, 20.516782], [2.90546, 5.76625, 2.102595], [2.913832, 5.75869, 10.309308], [2.922204, 5.75113, 18.516021], [0.028923, 2.861145, 2.119567], [0.037295, 2.853585, 10.32628], [0.045667, 2.846025, 18.532993], [2.881912, 0.00519, 6.104118], [2.890284, -0.00237, 14.310831], [5.758449, 2.910295, 6.087145], [5.766821, 2.902735, 14.293858], [5.775193, 2.895175, 22.500571], [1.467777, 1.423955, 24.550417], [1.467777, 1.423955, 32.478387], [1.467777, 1.423955, 40.406357], [4.357277, 1.423965, 24.550489], [4.357277, 1.423965, 32.478459], [4.357277, 1.423965, 40.406429], [4.334254, 1.444755, 3.6e-05], [1.467769, 4.313455, 24.550417], [1.467769, 4.313455, 32.478387], [1.467769, 4.313455, 40.406357], [4.357269, 4.313465, 24.550489], [4.357269, 4.313465, 32.478459], [4.357269, 4.313465, 40.406429], [4.334246, 4.334255, 3.6e-05], [0.023074, 5.758196, 26.532446], [0.023074, 5.758196, 34.460416], [0.023074, 5.758196, 42.388386], [2.912472, 2.868696, 26.532446], [2.912472, 2.868696, 34.460416], [2.912472, 2.868696, 42.388386], [1.467777, 1.423955, 28.514474], [1.467777, 1.423955, 36.442444], [1.467777, 1.423955, 44.370414], [4.357277, 1.423965, 28.514402], [4.357277, 1.423965, 36.442372], [4.357277, 1.423965, 44.370342], [1.467769, 4.313455, 28.514474], [1.467769, 4.313455, 36.442444], [1.467769, 4.313455, 44.370414], [4.357269, 4.313465, 28.514402], [4.357269, 4.313465, 36.442372], [4.357269, 4.313465, 44.370342], [0.022972, 5.758224, 22.568461], [0.022972, 5.758224, 30.496431], [0.022972, 5.758224, 38.424401], [0.022972, 5.758224, 46.352371], [2.912574, 2.868724, 30.496431], [2.912574, 2.868724, 38.424401], [2.912574, 2.868724, 46.352371], [0.023023, 5.75821, 24.550453], [0.023023, 5.75821, 32.478423], [0.023023, 5.75821, 40.406393], [2.912523, 2.86871, 24.550453], [2.912523, 2.86871, 32.478423], [2.912523, 2.86871, 40.406393], [2.8895, 2.8895, -0.0], [0.023023, 5.75821, 28.514438], [0.023023, 5.75821, 36.442408], [0.023023, 5.75821, 44.370378], [2.912523, 2.86871, 28.514438], [2.912523, 2.86871, 36.442408], [2.912523, 2.86871, 44.370378], [2.912528, 5.758201, 26.532446], [2.912528, 5.758201, 34.460416], [2.912528, 5.758201, 42.388386], [0.023018, 2.868701, 26.532446], [0.023018, 2.868701, 34.460416], [0.023018, 2.868701, 42.388386], [2.912518, 5.758219, 22.568461], [2.912518, 5.758219, 30.496431], [2.912518, 5.758219, 38.424401], [2.912518, 5.758219, 46.352371], [0.023028, 2.868719, 30.496431], [0.023028, 2.868719, 38.424401], [0.023028, 2.868719, 46.352371]]}, "structure_after_relaxing_A": {"symbols": ["O", "O", "O", "O", "O", "O", "O", "O", "O", "O", "O", "O", "O", "O", "O", "O", "O", "O", "O", "O", "O", "O", "O", "O", "O", "O", "O", "O", "O", "O", "O", "O", "O", "Hf", "Hf", "Hf", "Hf", "Hf", "Hf", "Hf", "Hf", "Ti", "Ti", "Ti", "Ba", "Ba", "Ba", "Sr", "Sr", "Sr", "Ba", "Ba", "Sr", "Sr", "Sr", "O", "O", "O", "O", "O", "O", "O", "O", "O", "O", "O", "O", "O", "O", "O", "O", "O", "O", "O", "O", "O", "O", "O", "O", "O", "O", "O", "O", "O", "O", "O", "O", "O", "O", "O", "O", "O", "O", "O", "Nb", "Nb", "Nb", "Nb", "Nb", "Nb", "Nb", "Nb", "Nb", "Nb", "Nb", "Nb", "Nb", "K", "K", "K", "K", "K", "K", "K", "K", "K", "K", "K", "K", "K"], "cell": [[5.779, 0.0, 0.0], [0.0, 5.779, 0.0], [0.023023, -0.02079, 48.334363]], "positions": [[1.50044, 1.463382, 48.434651], [1.229965, 1.663876, 8.052448], [1.234799, 1.656783, 16.27476], [4.147071, 1.245254, 8.182554], [4.15092, 1.23273, 16.409863], [1.472121, 4.283337, 0.148554], [1.648672, 4.518626, 8.230872], [1.664778, 4.514795, 16.439051], [4.565778, 4.100004, 8.360978], [4.576714, 4.08376, 16.554156], [0.034725, 0.072554, 2.068108], [0.081088, 0.145043, 10.267796], [0.082901, 0.10117, 18.49447], [2.857672, 2.83877, 2.105879], [2.799384, 2.787324, 10.324618], [2.843031, 2.808155, 18.542367], [1.480422, 1.480598, 4.193728], [1.497467, 1.467103, 12.438324], [1.493723, 1.499324, 20.585071], [4.340248, 1.510234, 4.124562], [4.357925, 1.51848, 12.332246], [4.373675, 1.514632, 20.529148], [1.451786, 4.246381, 4.085491], [1.446191, 4.23784, 12.287893], [1.46669, 4.22465, 20.50992], [4.304588, 4.281109, 4.018121], [4.306649, 4.289218, 12.181815], [4.359992, 4.256952, 20.456046], [5.726684, 5.624871, 6.147148], [5.723028, 5.611277, 14.352343], [2.984185, 2.962221, 6.087674], [3.004732, 2.968996, 14.295521], [2.990825, 2.89656, 22.574847], [0.001752, -0.026818, 0.008974], [0.008372, 5.77144, 8.206713], [0.016092, 5.757604, 16.428611], [2.897872, 2.88194, 8.206713], [2.903075, 2.873977, 16.403949], [0.000951, 5.777727, 4.102647], [0.012558, 5.76766, 12.310069], [-0.011065, 5.75184, 20.54456], [2.898866, 2.89961, 4.114053], [2.902058, 2.87816, 12.310069], [2.836371, 2.845129, 20.473701], [2.891523, 5.768776, 2.093918], [2.913832, 5.75869, 10.309308], [2.91554, 5.737183, 18.564458], [0.005673, 2.864862, 2.093649], [0.037295, 2.853585, 10.32628], [-0.013288, 2.836483, 18.561701], [2.880324, 0.011113, 6.10011], [2.890284, -0.00237, 14.310831], [5.763021, 2.913589, 6.079915], [5.766821, 2.902735, 14.293858], [5.645812, 2.871503, 22.436671], [1.466641, 1.468863, 24.475638], [1.467777, 1.423955, 32.478387], [1.445202, 1.384463, 40.405959], [4.40594, 1.424449, 24.49745], [4.357277, 1.423965, 32.478459], [4.380942, 1.384507, 40.407167], [4.308276, 1.483247, 0.131333], [1.47183, 4.279395, 24.502213], [1.467769, 4.313455, 32.478387], [1.495156, 4.270247, 40.411124], [4.406147, 4.312202, 24.522732], [4.357269, 4.313465, 32.478459], [4.331207, 4.269762, 40.411837], [4.320909, 4.277107, 0.177589], [0.022459, 5.766724, 26.519411], [0.023074, 5.758196, 34.460416], [0.025657, 5.760894, 42.382057], [2.899559, 2.861347, 26.51835], [2.912472, 2.868696, 34.460416], [2.911789, 2.857194, 42.397832], [1.428654, 1.394856, 28.512111], [1.467777, 1.423955, 36.442444], [1.503447, 1.454972, 44.382402], [4.32126, 1.44892, 28.504497], [4.357277, 1.423965, 36.442372], [4.325653, 1.454041, 44.375804], [1.427939, 4.343787, 28.506829], [1.467769, 4.313455, 36.442444], [1.447812, 4.33139, 44.372092], [4.320438, 4.288476, 28.499463], [4.357269, 4.313465, 36.442372], [4.37983, 4.330689, 44.366052], [0.041398, 5.726948, 22.60719], [-0.004202, 5.757207, 30.493774], [0.022972, 5.758224, 38.424401], [0.016241, 5.788826, 46.300593], [2.890476, 2.869747, 30.495149], [2.912574, 2.868724, 38.424401], [2.924588, 2.894548, 46.399184], [-0.155992, 5.756857, 24.551002], [0.023023, 5.75821, 32.478423], [0.023998, 5.942069, 40.412802], [2.72952, 2.873018, 24.479853], [2.912523, 2.86871, 32.478423], [2.913333, 3.047725, 40.405827], [2.888097, 2.860127, 0.031689], [0.208665, 5.759453, 28.52015], [0.023023, 5.75821, 36.442408], [0.023542, 5.552245, 44.375951], [3.100503, 2.868324, 28.486551], [2.912523, 2.86871, 36.442408], [2.914973, 2.676976, 44.365409], [2.907909, 5.760035, 26.518823], [2.912528, 5.758201, 34.460416], [2.913282, 5.751484, 42.38764], [0.034343, 2.868619, 26.533407], [0.023018, 2.868701, 34.460416], [0.024907, 2.859452, 42.388453], [2.850446, 5.754136, 22.492622], [2.961692, 5.757866, 30.515706], [2.912518, 5.758219, 38.424401], [2.913474, 5.691287, 46.356888], [0.069045, 2.869245, 30.516488], [0.023028, 2.868719, 38.424401], [0.024963, 2.797123, 46.366059]]}}, "run_times": ["r²SCAN relaxation of a strained layer in the DFT code, 4 runs (20 atoms): 17 to 85 s each on 16 vCPUs (AMD EPYC, Intel Xeon).", "r²SCAN bands and permittivity of a strained layer in the DFT code, 2 runs (20 atoms): 106 to 286 s each on 16 vCPUs (Intel Xeon).", "r²SCAN, HSE06, dielectric-dependent hybrid and spin–orbit levels of a strained layer in the DFT code, 2 runs (20 atoms): 57 to 204 s each on 16 vCPUs (AMD EPYC).", "r²SCAN relaxation of the superlattice (120 atoms): 557 s on 16 vCPUs (Intel Xeon)."]}